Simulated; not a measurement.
{"formula": "TeO2", "space_group": "Pbca", "property": "core-level shift in X-ray photoemission", "of": {"line": "Te 3d", "reference": "NiTe₂, in space group 164"}, "method": {"name": "r²SCAN without spin–orbit coupling, with a core electron taken out of one atom in a supercell of 96 atoms, and the valence electrons relaxed (ΔSCF). Our own script subtracts the reference crystal's result", "program": "VASP 6.6.1, with our DFT code and pydefect 0.10.1 for a charged supercell's images", "known_error": "In our tests on 16 lines of oxides with a gap, 11 shifts were 0.4 to 1.5 eV above the measured ones, by 1.1 on average, and the others, which were Ti's and those of the narrow-gap Bi₂O₂Se, were up to 0.8 below them."}, "notes": ["The hole leaves the supercell charged. The screening part includes a correction of +0.37 eV for its periodic images, with the electrons' permittivity of 4.2 to 5.6 that our DFT code gives in r²SCAN.", "Counted from the valence band's top, as the known error's measurements of such crystals are too, a shift tells as much of that top as of the atom's charge. Counted from the Fermi level, as most spectra are, the line would lie higher by up to that top's real distance from the conduction band. The top is r²SCAN's, whose error differs between kinds of state, so a small shift between two crystals with unlike tops may be the functional's.", "A positive shift is a higher binding energy than the reference's. The initial-state part is from the level's depth in the ground state, and the screening part is positive where the hole is screened less well than in the reference. Satellites, vibrations and surfaces are left out.", "The level's depth is from the crystal's own cell, and the screening part from two runs of the supercell with the same settings, with the hole and without. There the hole's atom is a species of its own, and the others may have softer PAW files.", "The reference was calculated at its measured structure.", "The remaining notes are on the crystal's structure and ground state.", "A real form can lie above another if it is made at high pressure or temperature. DFT can also misrank two forms, as r²SCAN puts rutile above anatase, and hcp Co above bcc.", "The gap in r²SCAN+rVV10 is typically 20 to 30% too narrow, by our tests."], "values": {"binding_energy_from_the_valence_band_top_eV": 575.06, "binding_energy_shift_eV": 2.44, "initial_state_part_eV": 0.55, "screening_part_eV": 1.89, "counted_from": "the valence band's top", "reference_counted_from": "the Fermi level"}, "structure": {"cell": {"a": 5.359, "b": 5.61, "c": 12.159}, "sites": [["Te", "8c", 0.0205, 0.123, 0.1177], ["O", "8c", 0.139, 0.1697, 0.9715], ["O", "8c", 0.2137, 0.0808, 0.6666]], "relaxed_in": "r²SCAN+rVV10", "starting_structure": "a measured one from the Crystallography Open Database"}, "ground_state": {"method": "r²SCAN+rVV10", "program": "our DFT code", "energy_above_hull_meV_per_atom": 7, "magnetic_order": "none"}, "notes_on_the_results": {"notes": ["The remaining notes are on the crystal's structure and ground state.", "The crystal lies 7 meV per atom above another structure of this formula, a measured one (COD 1530871) in space group P4_32_12, whose strongest bonds, judged by their lengths, form a three-dimensional network."]}, "run_times": {"this_property": ["Our DFT code, r²SCAN DFPT permittivity and Born charges with their ground state (24 atoms, 60 k-points, further k-points of its own for the field's response): 23 s on 16 vCPUs (AMD EPYC).", "pydefect, image-charge correction: 1 s on 4 vCPUs (Intel Xeon).", "Its runs, timed or not, include those on its reference."]}}